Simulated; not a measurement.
{"formula": "CaLaAuTe3", "space_group": "P2_1/m", "property": "Mössbauer parameters", "of": {"nucleus": "197Au"}, "method": {"name": "r²SCAN+rVV10", "program": "dft", "known_error": "Those of linear gold(I) were 11 to 38% too small, and those of square-planar gold(III) up to 1.9 mm/s off, most of all where the measured one is near zero."}, "notes": ["Spin–orbit coupling is left out, which can move the gradients at and beside Au and Te. In our tests it moved some heavy elements' by next to nothing, and Bi's in Bi₂Se₃ by over half.", "The remaining notes are on the crystal's structure and ground state.", "Without spin–orbit coupling, a narrow gap in r²SCAN+rVV10 of a compound of Sb, Te, Hg or Tl can be too wide as well as too narrow."], "structure": {"cell": {"a": 8.676, "b": 4.357, "c": 10.254, "beta": 101.86}, "sites": [["Ca", "2e", 0.2036, 0.25, 0.2774], ["La", "2e", 0.6841, 0.25, 0.1733], ["Au", "2e", 0.0914, 0.25, 0.5837], ["Te", "2e", 0.0553, 0.25, 0.8472], ["Te", "2e", 0.5902, 0.25, 0.8459], ["Te", "2e", 0.7304, 0.25, 0.4863]], "relaxed_in": "r²SCAN+rVV10", "starting_structure": "a calculated one from the Open Quantum Materials Database"}, "values": {"sites": {"Au": {"isomer_shift_mm_per_s": null, "quadrupole_splitting_mm_per_s": 1.15, "Vzz_1e21_V_per_m2": 10.6, "asymmetry": 0.4, "Vzz_axis": "towards a neighbouring Te"}}}, "ground_state": {"method": "r²SCAN+rVV10", "program": "dft", "energy_above_hull_meV_per_atom": 96, "magnetic_order": "none"}, "notes_on_the_results": {"notes": ["The parameters are for atoms at rest. Velocities are for the γ ray of 77.3 keV. The splitting has the sign of eQVzz, for the ground level's tabulated quadrupole moment Q of +547 mb (Stone, IAEA, INDC(NDS)-0833, 2021).", "At Au the isomer shift comes out as −0.80 mm/s.", "By Löwdin's projections in the DFT code, Au's d orbitals hold 9.76 electrons, and dxy + dx²−y² − (dxz + dyz)/2 − dz² is −0.01, with z along the axis of Vzz. These counts move charge from anions to cations, so they compare only between sites with like neighbours, and to about 0.03 electron. A positive imbalance makes Vzz more positive, but uneven p orbitals, which aren't counted, often outweigh it.", "The isomer shift is against a source in Pt, from the density at the nucleus by a straight line that is fitted to the measured shifts of 12 sites. It misses those by nearly a fifth of their range, so the shift isn't given as a value."]}, "run_times": {"this_property": ["r²SCAN+rVV10 single point with electric field gradients (12 atoms, 100 k-points): 27 s on 4 vCPUs (Intel Xeon).", "r²SCAN+rVV10 single point (12 atoms, 100 k-points): 15 s on 16 vCPUs (AMD EPYC).", "Together these used 5.8 vCPU-minutes."]}}